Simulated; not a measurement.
{"step": "CH3F* → CH3* + F*", "face": "CoAl(110)", "about": "Part of a network of reactions for the thermal atomic layer deposition of CoAl on itself. The slab was cut from the crystal at rev-vdW-DF2's lattice (a = 2.839 Å), and is 6.2 Å thick, with its lowest 50% of atoms held and Al and Co outermost. It's the face that NiAl and RhAl have lowest in rev-vdW-DF2, and its surface energy is 5% above that of CoAl's own lowest, (210), at the middle of the film's range of chemical potentials. In rev-vdW-DF2's tests of this slab with Cl, CO and an adatom, a finer k-mesh than the energies' moved an energy of adsorption by up to 0.02 eV (0.8%), a wider cell (where the site was the same) by 0.006 eV (0.3%), and more held layers by 0.04 eV (1.9%), where the percentages are of those energies' mean size. The clean slab has no moment in rev-vdW-DF2, but r²SCAN+rVV10 has a magnetic state that is 41 meV an atom lower, which isn't used.", "method": "Plane-wave PAW DFT in our DFT code. rev-vdW-DF2 made the structures and vibrations, from starts that learned potentials proposed, and r²SCAN+rVV10, optB88-vdW and RPBE are single points on those structures. optB88-vdW is close kin to rev-vdW-DF2, so their agreement shows little, and RPBE has no dispersion, so it binds large fragments too weakly. A star marks what is adsorbed. Each fragment is alone in its cell on a clean face, where a film that grows is crowded and rough. Energies are electronic, with no zero-point energy unless they say so. The slab is Al32Co32, with its lowest 32 atoms held, in a cell of 0.91 nm² by 25 Å, with a dipole correction. Its k-mesh is 2×2 shifted for structures and 3×3 shifted for energies, which are extrapolated from a Gaussian smearing of 0.2 eV. Each energy had a search for lower electronic states. rev-vdW-DF2's also tested for a magnet, and the other methods have spin only where it found one. Wavenumbers are with the slab held still, so by the reduced mass the stretch of a bond to one of its atoms is too low, by up to about half where that atom is much the lighter. Reactants and products are each at their lowest found, and apart, from runs that aren't among those timed here. Free molecules and solids were relaxed in rev-vdW-DF2 too, in cells and meshes of their own, and each method has one cutoff for them and the slab. Atoms count as bonded within 1.22 times the sum of their covalent radii plus 0.1 Å, and hollows of different stacking aren't told apart.", "search": "The learned potential PET-MAD began 18 scans and 40 guesses with the bonds half made, and refined the lowest, which it also tried at 24 other places. Another learned potential climbed from 32 copies of the lowest tops. DFT tried 3 of the lowest paths, and a lower one may exist. Moves between sites and conformers are taken to be faster than the step. One calculator jumped between all these structures, which is the likely cause of any warning on its trajectory's energy.", "known_errors": ["Against 15 barriers of small molecules on Ru, Rh, Ir and NiAl, derived from measurements (three are those of functionals that match molecular beams, one of them RPBE), the mean absolute error was 0.41 eV (46% of the mean size) in rev-vdW-DF2, 0.50 (55%) in r²SCAN+rVV10, 0.35 (39%) in optB88-vdW and 0.16 (18%) in RPBE. On average rev-vdW-DF2 put the 7 from the gas 0.56 eV (77%) too low, the 5 splittings on the surface 0.29 eV (31%) too low and the 3 recombinations 0.28 eV (22%) too high. In rev-vdW-DF2, 29 differences between them of over 0.2 eV (0.87 on average) were 58% off, and 86% had the right sign. So rev-vdW-DF2 missed our pass mark (0.2 eV and 25%, with differences under 50% off and 85% right in sign). RPBE met it. Trends between faces are barely tested. No measured case had a halogen, a precursor or a large ligand, or was on Mo or a silicide.", "A random 162 steps were searched again on PET-MAD alone, about three times as hard and from another seed. In rev-vdW-DF2 its top was over 0.1 eV lower (about 14% of a typical barrier) in 24, and that much higher in 11. Only 10 of the lower ones were converged saddles that lead to the products, and those were at most 0.5 eV lower.", "As a test of the program alone, VASP made r²SCAN+rVV10 single points on the same structures for 1099 steps of smaller fragments without spin. Its barriers differed from our DFT code's by a mean 0.004 eV (0.6% of their mean size), and by at most 0.03."], "outcome": "The top is a saddle that was converged on DFT's forces, with a negative curvature along its mode. DFT relaxations from its two sides gave the structures before and after it. Those could stop at 0.05 eV/Å, so either may be a shelf and no true minimum.", "top_above_the_reactants_eV": {"rev-vdW-DF2": 0.87, "r²SCAN+rVV10": 1.01, "optB88-vdW": 0.78, "RPBE": 0.84, "range": "0.23 eV, 26% of their mean size (0.23 eV without RPBE)"}, "top_above_the_free_molecule_eV": {"rev-vdW-DF2": 0.65, "r²SCAN+rVV10": 0.77, "optB88-vdW": 0.51, "RPBE": 0.94, "range": "0.43 eV, 60% of their mean size (0.26 eV without RPBE)", "signs": "agree"}, "reaction_energy_eV": {"rev-vdW-DF2": -1.59, "r²SCAN+rVV10": -1.94, "optB88-vdW": -1.54, "RPBE": -1.14, "range": "0.80 eV, 52% of their mean size (0.40 eV without RPBE)", "signs": "agree"}, "rates": {"about": "By transition-state theory, at kT/h over the highest in free energy of the top and the two sides, with no tunnelling, diffusion or count of equivalent paths. Where two fragments meet, a constant is per site, and is to be multiplied by both coverages. The adsorbate's atoms vibrate harmonically on a rigid slab, with imaginary modes and those under 50 cm⁻¹ raised to that, which understates the entropy of what is loosely bound.", "°C": [200, 300, 400], "forward": {"rev-vdW-DF2_zero_point_change_to_the_top_eV": -0.13, "rev-vdW-DF2_prefactor_over_the_top_at_300_°C_per_s": "8.0e+12", "log10_rate_constant_per_s": {"rev-vdW-DF2": [5.0, 6.5, 7.5], "r²SCAN+rVV10": [3.4, 5.2, 6.4], "optB88-vdW": [5.9, 7.2, 8.2], "RPBE": [5.3, 6.7, 7.7], "range": [2.5, 2.0, 1.8], "range_without_RPBE": [2.5, 2.0, 1.8]}}, "backward": {"rev-vdW-DF2_zero_point_change_to_the_top_eV": -0.01, "rev-vdW-DF2_prefactor_over_the_top_at_300_°C_per_s": "9.3e+14", "log10_rate_constant_per_s": {"rev-vdW-DF2": [-11.2, -6.6, -3.3], "r²SCAN+rVV10": [-16.5, -10.9, -7.0], "optB88-vdW": [-9.7, -5.3, -2.2], "RPBE": [-6.1, -2.4, 0.3], "range": [10.4, 8.5, 7.3], "range_without_RPBE": [6.8, 5.6, 4.8]}}, "from_the_gas": {"about": "Of an ideal gas that is trapped at every collision, and then either leaves or takes this step, on 15 sites a nm².", "collisions_per_site_and_s_at_10_Pa": [14000.0, 13000.0, 12000.0], "log10_chance_per_collision": {"rev-vdW-DF2": [-7.4, -6.1, -5.2], "r²SCAN+rVV10": [-8.7, -7.2, -6.1], "optB88-vdW": [-5.9, -4.9, -4.2], "RPBE": [-10.4, -8.6, -7.3], "range": [4.5, 3.7, 3.1], "range_without_RPBE": [2.8, 2.3, 1.9]}}}, "in_rev-vdW-DF2": {"apart": {"CH3F*": "no bond to the slab", "CH3*": "C to 1 Al and 2 Co", "F*": "F to 1 Al and 1 Co"}, "along_the_path": {"before": {"eV_against_the_top_on_the_structures_mesh": -0.83, "parting_C1–F5_Å": 1.42, "bonded": "no bond to the slab"}, "top": {"eV_against_the_top_on_the_structures_mesh": 0.0, "parting_C1–F5_Å": 2.09, "bonded": "F to 1 Al"}, "after": {"eV_against_the_top_on_the_structures_mesh": -2.07, "parting_C1–F5_Å": 3.2, "bonded": "C to 1 Al and 1 Co; F to 1 Al and 1 Co"}}, "at_the_top": {"bonds_to_the_slab_Å": {"F5–Al(s)": [1.78]}, "own_bonds_Å": {"C1–H2": 1.09, "C1–H3": 1.09, "C1–H4": 1.09}, "bader_charge_e": -0.55, "bader_charges_e": {"C1": 0.04, "H2": 0.08, "H3": 0.07, "H4": 0.07, "F5": -0.82}, "work_function_eV": {"clean": 5.0, "with_it": 4.55}, "moment_of_the_cell_μB": 0.34, "largest_move_of_a_slab_atom_Å": 0.22, "wavenumbers_cm-1": "300i 18 43 54 66 108 381 520 545 877 1363 1366 3024 3197 3220", "structure_Å": "C1 0.00 0.00 3.42; H2 0.51 0.77 3.99; H3 -1.02 -0.27 3.68; H4 0.58 -0.66 2.78; F5 -0.59 1.38 1.98; Al(s) -0.40 1.16 0.22"}}, "notes": ["No barrier was sought between the gas and its adsorbed state."], "doubts": ["Some of these results are doubtful; see the notes after them."], "notes_on_the_results": {"doubts": ["The top has a moment, but r²SCAN+rVV10 would make the whole slab a magnet. So that method ran without spin, and its energy includes rev-vdW-DF2's change with spin, of -0.07 eV."]}, "run_times": ["a search for a fragment's poses with the learned potential PET-MAD (69 atoms): 112 s on 16 vCPUs (AMD EPYC).", "a search for a step's saddles with the learned potential PET-MAD (69 atoms): 1,518 s on 16 vCPUs (Intel Xeon).", "rev-vdW-DF2 search for a saddle and its ends in our DFT code, with the learned potential PET-MAD choosing the steps, 3 runs (69 atoms): 441 to 2,321 s each on 16 vCPUs (AMD EPYC, Intel Xeon).", "rev-vdW-DF2 relaxation of a slab in our DFT code (64 atoms): 17 s on 16 vCPUs (AMD EPYC).", "rev-vdW-DF2 single point on a slab in our DFT code, with a search for lower electronic states, 6 runs (64 to 69 atoms): 11 to 711 s each on 16 vCPUs (AMD EPYC).", "r²SCAN+rVV10 single point on a slab in our DFT code, with a search for lower electronic states, 3 runs (64 to 69 atoms): 66 to 114 s each on 16 vCPUs (AMD EPYC).", "optB88-vdW single point on a slab in our DFT code, with a search for lower electronic states, 3 runs (64 to 69 atoms): 23 to 3,553 s each on 16 vCPUs (AMD EPYC, Intel Xeon).", "RPBE single point on a slab in our DFT code, with a search for lower electronic states, 3 runs (64 to 69 atoms): 18 to 1,164 s each on 16 vCPUs (AMD EPYC, Intel Xeon).", "searches for saddles and their ends with a learned potential, and not DFT (69 atoms): 35 s on one shared H100.", "rev-vdW-DF2 force constants of an adsorbate by finite differences in our DFT code, 2 runs (69 atoms): 485 to 502 s each on 16 vCPUs (AMD EPYC, Intel Xeon)."]}